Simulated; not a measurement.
{"formula": "Cd4SeS3", "space_group": "R3m", "property": "self-trapping of a carrier as a small polaron", "of": {"carrier": "electron"}, "method": {"name": "r²SCAN+rVV10 supercell at one k-point, searched from several distortions in PBEsol, with the carrier's self-interaction avoided by taking its energy from an orbital of the distorted, neutral cell and its forces from a run with a twentieth of it", "program": "VASP 6.6.1, with our DFT code for the permittivities", "known_error": "In 34 cases in oxides and halides, of which only three were free holes, it agreed with measurement on whether a carrier traps itself."}, "notes": ["A starting distortion around a single atom was calculated for Cd, and for no other element. A lower state may have been missed, since the starting structures covered three of the four sites of Cd.", "Only a few of the crystal's bonds and sites were distorted, so a trap elsewhere isn't ruled out.", "The remaining notes are on the crystal's structure and ground state.", "The gap in r²SCAN+rVV10 is typically 20 to 30% too narrow, by our tests."], "caution": "The crystal's structure or ground state is in some doubt; see the notes after the results.", "structure": {"cell": {"a": 4.179, "c": 40.993}, "sites": [["Cd", "3a", 0, 0, 0], ["Cd", "3a", 0, 0, 0.2447], ["Cd", "3a", 0, 0, 0.4964], ["Cd", "3a", 0, 0, 0.7481], ["Se", "3a", 0, 0, 0.3091], ["S", "3a", 0, 0, 0.0617], ["S", "3a", 0, 0, 0.5582], ["S", "3a", 0, 0, 0.8099]], "relaxed_in": "r²SCAN+rVV10", "starting_structure": "a calculated one from the Alexandria database"}, "values": {"trapping_energy_eV": 0.0}, "ground_state": {"method": "r²SCAN+rVV10", "program": "our DFT code", "energy_above_hull_meV_per_atom": 7, "magnetic_order": "none"}, "notes_on_the_results": {"notes": ["The supercell has 56 atoms, and its images lie 11.1 Å apart. In that cell, at one mean-value k-point, away from Γ, VASP relaxed four starting distortions with PBEsol, in which none bound the electron, and then the likeliest of them with r²SCAN+rVV10. In r²SCAN+rVV10, at that k-point, the undistorted cell's lowest empty orbital is 47% on S, 41% on Cd and 12% on Se, counting only what lies within spheres about the atoms, which would miss much of it if it is s-like.", "No self-trapped electron was found. From the likeliest starting structure it spread too far to count as localised in both functionals, even when the forces that it exerts on the atoms were artificially increased. So the trapping energy is given as 0. A large polaron, wider than the cell, isn't ruled out.", "The remaining notes are on the crystal's structure and ground state.", "Another structure of this formula, one from Alexandria in space group Pmn2_1, lies 5 meV per atom below the crystal."]}, "run_times": {"this_property": ["Our DFT code, r²SCAN single point, 2 runs (8 atoms): 6 s (64 k-points) and 13 s (196 k-points) on 4 vCPUs (AMD EPYC).", "Our DFT code, r²SCAN single point with band energies, 2 runs (8 atoms, 64 k-points): 8 s (bands at 7 k-points) and 15 s (bands at 41 k-points) on 4 vCPUs (AMD EPYC).", "Our DFT code, r²SCAN DFPT Γ-point phonons, permittivity and Born charges with their ground state (8 atoms, 128 k-points, 432-point k-mesh for the density and further k-points of its own for the field's response): 83 s on 16 vCPUs (AMD EPYC)."]}}